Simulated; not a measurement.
{"material": "amorphous Zr₃₉Al₃₇Hf₂₄ oxide", "family": "amorphous high-κ oxides", "design": {"base": "Hf", "second": "Al", "second_percent": 37, "third": "Zr", "third_percent": 39, "fourth": null, "fourth_percent": 0, "nitrogen": 0}, "nominal_atomic_percent": {"Al": 13.14, "Hf": 8.53, "O": 64.48, "Zr": 13.85}, "method": "One cell of this glass, which learned potentials quenched from the melt and DFT then relaxed. One cell's values scatter about the glass's. Springs kept the hot anions from pairing. So fast a quench leaves more disorder than a real glass has, and the composition may really crystallise or unmix. VASP then calculated the cells in r²SCAN+rVV10 at one k-point, without spin. A cell counts as relaxed if no force is over 0.15 eV/Å. A learned potential proposes how the ions follow a strain or a field, and directions in which it slides are pinned. That can leave one cell's modulus a fifth too high. The moduli are Voigt's averages, an upper bound. Neighbours are counted within 1.32 times the cation's usual distance to its three nearest anions, and their means are over the cations. The mean bond length averages each kind of bond's median. The formation energy is from the elements' crystals and molecules, whose runs had their own cutoff and k-meshes, with no correction. The electrons' responses are plain r²SCAN's. The spectrum is of independent electrons on a finer mesh, with the empty bands raised by HSE06's shift. Tauc's line is fitted where α is 30,000 to 200,000 per cm, and no gap is given where it ends well below the cells' lowest transitions. The index is at 633 nm, from ε∞ in a finite field, with that spectrum's dispersion.", "check_against_measurements": {"summary": "Against measurements on dense films and bulk glasses of oxides and oxynitrides, this method's mean error, and its root-mean-square error in a change, were: density 1% low and 5% (45 cases); Young's modulus 18% low and 21% (29 cases); index 1% high and 3% (34 cases); dielectric constant κ 3% low and 37% (76 cases); Tauc gap 13% low and 23% (31 cases, and 1 with no value). Over amorphous materials of all sorts, they were 1% high and 2% for 50 bond lengths, and 1% high and 13% for 53 coordination numbers. No formation energy or thermal conductivity was compared.", "properties": {"density": {"bar": "met", "least_change_taken_as_resolved": "12%"}, "Young's modulus": {"bar": "missed, with an error in a change of 21% (23% among films), against a bar of 11% and 64% for predicting no change", "least_change_taken_as_resolved": "26%"}, "refractive index": {"bar": "missed, with an error in a change of 4.1% among films, against a bar of 3.5% and 19% for predicting no change", "least_change_taken_as_resolved": "7%"}, "dielectric constant κ": {"bar": "missed, with an error in a change of 37% (45% among films), against a bar of 15% and 90% for predicting no change", "least_change_taken_as_resolved": "57%"}, "Tauc gap": {"bar": "missed, with an error in a change of 23%, against a bar of 9% and 39% for predicting no change", "least_change_taken_as_resolved": "26%"}, "mean bond length": {"bar": "missed, with an error in a change of 2.7% among films, against a bar of 2% and 22% for predicting no change", "least_change_taken_as_resolved": "4%"}, "mean coordination number": {"bar": "missed, with an error in a change of 13% (15% among films), against a bar of 10% and 69% for predicting no change", "least_change_taken_as_resolved": "17%"}}}, "known_limit": "In the comparison with measurements, five of nine films with much La or Zr had a calculated κ of 1.6 to 1.8 times the measured one, though two of LaLuO₃ had a third too little. So a rise in κ that comes from adding either may not be real.", "atoms_in_the_cell": {"Al": 12, "Hf": 8, "O": 62, "Zr": 14}, "density_g_per_cm3": 5.833, "youngs_modulus_gpa": 148.354, "mean_coordination": 5.941, "mean_bond_length_angstrom": 2.034, "formation_energy_ev_per_atom": -3.536, "static_dielectric_constant": 16.824, "refractive_index": 2.006, "tauc_gap_ev": 5.5, "bulk_modulus_gpa": 126.065, "shear_modulus_gpa": 56.89, "electronic_dielectric_constant": 3.915, "hse06_gap_between_levels_at_gamma_ev": 5.403, "failures": [], "structure_from_the_learned_potential": {"cubic_cell_side_angstrom": 10.487, "positions_angstrom": {"Al": [[5.395, 2.54, 3.371], [10.102, 8.291, 9.255], [7.822, 1.091, 1.846], [9.667, 9.268, 3.37], [6.64, 8.598, 7.97], [9.572, 6.625, 1.413], [5.841, 0.509, 9.385], [7.14, 7.908, 4.869], [7.679, 4.745, 6.427], [3.521, 0.96, 1.221], [7.589, 6.252, 9.389], [0.473, 5.215, 10.006]], "Hf": [[1.736, 9.982, 5.238], [4.979, 5.38, 7.986], [5.503, 0.184, 5.708], [1.471, 6.108, 6.82], [2.324, 5.638, 2.234], [1.641, 9.185, 1.112], [6.362, 5.671, 2.139], [0.147, 3.209, 7.718]], "O": [[1.718, 1.177, 4.286], [8.132, 3.91, 4.94], [6.143, 9.313, 4.278], [8.897, 1.999, 0.824], [1.198, 4.899, 8.408], [5.163, 8.805, 6.906], [8.292, 8.015, 9.433], [0.061, 9.784, 10.338], [0.93, 9.156, 3.0], [6.792, 0.122, 0.823], [4.193, 1.273, 10.088], [1.752, 0.868, 1.078], [9.268, 1.673, 8.673], [2.857, 8.99, 9.852], [7.202, 10.326, 8.368], [6.51, 4.672, 9.212], [7.678, 8.729, 6.444], [10.413, 7.03, 7.906], [10.254, 3.369, 3.65], [0.36, 4.499, 5.942], [5.676, 7.993, 1.873], [0.354, 6.064, 2.598], [8.326, 6.265, 5.798], [9.976, 9.423, 7.817], [3.697, 9.731, 4.818], [7.432, 1.004, 5.719], [2.397, 0.143, 7.053], [2.136, 2.884, 6.663], [8.744, 7.995, 4.164], [7.042, 2.015, 3.094], [8.994, 5.531, 10.356], [8.973, 0.377, 3.0], [8.329, 5.8, 2.542], [5.562, 9.01, 9.612], [2.817, 7.497, 1.512], [3.423, 5.49, 6.531], [2.128, 8.107, 6.646], [8.638, 4.114, 7.799], [6.571, 6.698, 0.268], [5.492, 4.293, 3.427], [5.904, 4.766, 6.302], [4.097, 3.699, 8.796], [8.951, 8.332, 1.688], [9.96, 1.925, 6.125], [1.735, 4.746, 0.658], [10.166, 9.763, 5.245], [4.85, 0.716, 7.716], [4.413, 2.32, 1.9], [6.797, 3.958, 1.086], [1.426, 1.866, 8.914], [6.591, 6.789, 8.004], [3.883, 6.886, 8.769], [3.634, 9.851, 1.931], [5.963, 6.734, 4.159], [2.765, 4.317, 3.811], [3.392, 6.83, 3.895], [4.43, 5.44, 1.067], [0.413, 6.797, 5.186], [10.272, 3.503, 9.853], [0.351, 7.162, 0.09], [6.515, 2.168, 9.662], [4.811, 1.797, 4.826]], "Zr": [[0.151, 1.381, 10.401], [8.168, 3.403, 9.85], [3.204, 1.92, 8.04], [7.262, 8.683, 0.669], [8.736, 2.071, 4.43], [9.618, 7.995, 6.241], [3.415, 8.994, 7.872], [9.602, 5.406, 4.242], [5.101, 3.371, 0.107], [4.335, 7.515, 0.142], [8.782, 0.396, 7.204], [1.475, 3.039, 4.737], [4.394, 8.53, 3.378], [4.476, 5.374, 4.796]]}}, "structure_relaxed_by_dft": {"cubic_cell_side_angstrom": 10.461, "positions_angstrom": {"Al": [[5.372, 2.535, 3.368], [10.076, 8.278, 9.226], [7.784, 1.086, 1.836], [9.645, 9.249, 3.361], [6.629, 8.578, 7.953], [9.555, 6.612, 1.409], [5.826, 0.506, 9.37], [7.13, 7.873, 4.868], [7.653, 4.734, 6.405], [3.512, 0.937, 1.219], [7.569, 6.226, 9.352], [0.481, 5.196, 9.984]], "Hf": [[1.73, 9.938, 5.228], [4.959, 5.363, 7.968], [5.493, 0.191, 5.696], [1.466, 6.091, 6.795], [2.329, 5.612, 2.23], [1.61, 9.138, 1.101], [6.344, 5.664, 2.131], [0.149, 3.202, 7.701]], "O": [[1.698, 1.16, 4.267], [8.113, 3.903, 4.92], [6.142, 9.289, 4.276], [8.856, 1.994, 0.822], [1.201, 4.884, 8.387], [5.152, 8.787, 6.879], [8.265, 7.99, 9.383], [0.037, 9.761, 10.313], [0.934, 9.118, 3.009], [6.744, 0.122, 0.818], [4.176, 1.259, 10.059], [1.748, 0.846, 1.08], [9.239, 1.682, 8.651], [2.835, 8.969, 9.839], [7.196, 10.298, 8.365], [6.495, 4.664, 9.189], [7.664, 8.717, 6.432], [10.389, 7.005, 7.892], [10.232, 3.367, 3.628], [0.361, 4.494, 5.923], [5.681, 7.97, 1.869], [0.359, 6.044, 2.583], [8.281, 6.263, 5.773], [9.973, 9.403, 7.792], [3.693, 9.718, 4.799], [7.415, 1.007, 5.71], [2.403, 0.142, 7.035], [2.136, 2.882, 6.645], [8.728, 7.974, 4.149], [7.01, 1.994, 3.097], [8.989, 5.533, 10.331], [8.948, 0.376, 2.98], [8.305, 5.8, 2.531], [5.537, 8.994, 9.573], [2.795, 7.467, 1.513], [3.42, 5.498, 6.525], [2.108, 8.095, 6.625], [8.619, 4.124, 7.776], [6.555, 6.688, 0.254], [5.491, 4.28, 3.416], [5.882, 4.729, 6.288], [4.088, 3.69, 8.785], [8.936, 8.319, 1.676], [9.947, 1.926, 6.105], [1.745, 4.719, 0.65], [10.125, 9.755, 5.23], [4.856, 0.72, 7.693], [4.395, 2.305, 1.9], [6.787, 3.954, 1.085], [1.414, 1.86, 8.888], [6.561, 6.77, 7.973], [3.873, 6.876, 8.759], [3.642, 9.797, 1.907], [5.937, 6.723, 4.153], [2.768, 4.297, 3.804], [3.379, 6.805, 3.884], [4.416, 5.427, 1.083], [0.413, 6.791, 5.161], [10.25, 3.493, 9.839], [0.368, 7.169, 0.093], [6.489, 2.164, 9.637], [4.784, 1.811, 4.83]], "Zr": [[0.149, 1.385, 10.384], [8.141, 3.389, 9.824], [3.2, 1.915, 8.023], [7.252, 8.662, 0.653], [8.72, 2.065, 4.409], [9.601, 7.98, 6.228], [3.412, 8.964, 7.868], [9.578, 5.396, 4.22], [5.082, 3.364, 0.12], [4.319, 7.508, 0.16], [8.769, 0.401, 7.181], [1.474, 3.02, 4.724], [4.394, 8.501, 3.383], [4.462, 5.346, 4.787]]}}, "run_times": ["melt and quench on the learned potential PET-MAD-S 1.6 (with VASP's single points, to correct its pressure), 6 runs (96 to 104 atoms): 6,484 to 11,280 s each on 4 vCPUs (AMD EPYC).", "r²SCAN+rVV10 relaxation in VASP, 6 runs (96 to 104 atoms): 236 to 465 s each on 16 vCPUs (AMD EPYC, Intel Xeon).", "r²SCAN response to a field in VASP, 4 runs (96 to 104 atoms): 1,014 to 2,715 s each on 16 vCPUs (AMD EPYC, Intel Xeon).", "r²SCAN+rVV10 force constants in VASP, 4 runs (96 to 104 atoms): 458 to 872 s each on 16 vCPUs (AMD EPYC, Intel Xeon).", "r²SCAN+rVV10 elastic constants in VASP, 5 runs (96 to 104 atoms): 673 to 1,667 s each on 16 vCPUs (AMD EPYC, Intel Xeon).", "HSE06 levels in VASP, 4 runs (96 to 104 atoms): 158 to 248 s each on 16 vCPUs (AMD EPYC, Intel Xeon).", "r²SCAN optical spectrum in VASP, 4 runs (96 to 104 atoms): 539 to 900 s each on 16 vCPUs (AMD EPYC, Intel Xeon).", "r²SCAN+rVV10 elastic constants in VASP, with no result: 753 s on 16 vCPUs (Intel Xeon)."]}